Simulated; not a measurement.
{"material": "amorphous Hf₂Si₂O₅N₂", "defect": "Al in place of Si", "method": "These results are calculated by density functional theory, in the hybrid HSE06 unless a key names another functional. The film is modelled by 6 periodic cells, with no surface, which were chosen from 12 for a low energy, a wide gap and few dangling bonds. First the learned potential PET-MAD-S 1.6 quenched them from the melt at about 70 K/ps, with springs to keep hot anions from pairing. r²SCAN then aged each by keeping whichever of over 100 local disturbances lowered it, and r²SCAN+rVV10 relaxed it to zero stress. Plain r²SCAN then relaxed its atoms once more. Each site is a random Si atom of a cell. The film only relaxes about the defect, and isn't melted or annealed with it, so an impurity that was there during growth may be bonded otherwise. Our plane-wave PAW DFT code relaxed each charge at fixed volume and spin, first in r²SCAN (500 eV) from distorted starts and from the neighbouring charges' structures, and then in HSE06 (450 eV) from the best of those, at Γ. Spin–orbit coupling and zero-point motion are left out. Charged cells have Kumagai and Oba's correction, and vertical levels that of Gake et al., both in our own code, with the film's dielectric constants from perturbation theory in r²SCAN, at Γ in one to three of its cells.", "known_error": "In our tests, mostly on vacancies, H and main-group guests in oxides and nitrides, a site's thermodynamic level in HSE06 moved by 0.05 eV in VASP at the same structures (root mean square), by 0.2 in a cell four times as large, and by 0.2 with 60% more starts, which moved a mean of six sites by 0.1. Most hardly moved, and a few by 1 eV or more. Those starts moved HSE06's vertical levels by 0.4 eV, and formation energies in both HSE06 and r²SCAN by 0.2, apart from two sites in Si₃N₄. Where we compared them, HSE06's gaps of such cells lay from about 1.5 eV under measured ones (SiO₂ and AlN) to about 1 over (Nb₂O₅), so whether a level near an edge is in a real film's gap isn't settled.", "check_against_measurements": "We found no measured level of an identified defect in an amorphous nitride. In HSE06, eleven vertical levels in amorphous oxides were 0.9 eV from measured absorption, photoemission and detrapping energies (root mean square), which misses our bar of 0.6, though an absorption also has the attraction that these leave out. The error in a change was 1.2 eV, against 2.1 for predicting none. HSE06's thermodynamic levels in two silicate glasses failed against redox potentials in melts: under 80% of pairs were in order, and changes were worse than predicting none. A melt compensates each charge and these cells don't, and the errors follow the defect's charge, by about 1 eV for each unit.", "definitions": "A level is the Fermi level at which two relaxed charges are equal in energy, whatever barrier lies between them. A vertical level keeps the atoms of its first charge, and has no attraction between electron and hole. Each method's edges are its own highest filled and lowest empty levels of the same cell with nothing added. They can be tail states, and they and the film's own traps can lie on the miscoordinated atoms that a fast quench leaves. U is the level at which a charge gains an electron less that at which it loses one. It is given only at sites where every carrier is on or beside the defect, and the spin on the Al changes in both steps with no bond between anions made or broken, so its mean needn't be the difference of the mean levels. A carrier counts as spread if under about half of it lies in a sphere of 15 atoms' volume. So small a cell can't hold a shallow, hydrogen-like state. A state with no unpaired electron is spin-restricted. Each method has its own state of each charge, which is the lowest that it found, except that one with a spread carrier has to be 0.7 eV lower to count, and one with a carrier trapped elsewhere 0.5 eV. Charges that weren't tried can be lower, as the film itself can trap further carriers. A bond is any contact within 0.45 Å of the covalent radii's sum that no third atom bridges at over 80°. Formation energies have the Fermi level at the method's own valence edge, and exchange atoms with fcc Al and Si. They leave out what the glass itself gained, where undoing the defect shows a gain. If the Al held all the change, its formal valence would be the charge plus 4. An atom's spin or share is that in its Voronoi cell.", "charges_tried": ["0", "−1"], "site": "4 of 6", "place_angstrom": [7.62, 9.53, 5.4], "bonds_of_the_Si_that_was_there_in_r2scan": "O at 1.61, O at 1.64, O at 1.65, N at 1.65 Å", "the_host_cells_atoms_by_number_of_bonds_in_r2scan": {"Hf": {"5": 7, "6": 10, "7": 2, "9": 1}, "N": {"3": 12, "4": 8}, "O": {"2": 21, "3": 29}, "Si": {"4": 19, "5": 1}}, "structure_before_relaxing_made_from_the_r2scan_host": {"lattice_angstrom": [[10.876, -0.064, -0.208], [-0.064, 11.077, -0.252], [-0.207, -0.256, 11.695]], "positions_angstrom": {"Hf1": [4.78, 10.76, 4.33], "Hf2": [4.6, 4.97, 7.13], "Hf3": [8.33, 6.34, 6.22], "Hf4": [5.16, 3.08, 9.85], "Hf5": [0.09, 10.51, 6.63], "Hf6": [8.18, 7.62, 2.85], "Hf7": [7.34, 10.61, 2.22], "Hf8": [6.65, -0.38, 10.93], "Hf9": [1.3, 1.28, 0.93], "Hf10": [2.22, 3.99, 10.44], "Hf11": [4.92, 8.63, 1.07], "Hf12": [3.78, 6.69, 9.64], "Hf13": [10.32, 2.46, 8.62], "Hf14": [0.69, 7.73, 10.58], "Hf15": [10.52, 0.1, 3.29], "Hf16": [7.01, 2.77, 0.82], "Hf17": [1.5, 6.82, 6.31], "Hf18": [8.03, 11.08, 7.68], "Hf19": [4.77, 5.28, 1.6], "Hf20": [4.99, 7.99, 6.64], "N21": [1.23, 8.74, 6.93], "N22": [5.94, 4.15, 11.49], "N23": [5.22, 6.91, -0.14], "N24": [10.38, 5.94, 6.03], "N25": [1.42, 2.44, 9.31], "N26": [2.34, 0.2, 10.92], "N27": [2.92, 3.88, 3.04], "N28": [2.6, 6.42, 4.58], "N29": [2.5, 8.68, 9.62], "N30": [9.64, 3.83, 10.02], "N31": [3.97, 4.68, 9.17], "N32": [8.99, 10.16, 6.06], "N33": [3.35, 6.75, 7.4], "N34": [7.63, 6.15, 10.36], "N35": [4.21, 8.77, 4.86], "N36": [0.73, 7.76, 0.91], "N37": [2.93, 9.2, 0.6], "N38": [7.1, 5.98, 1.68], "N39": [9.95, 5.52, 0.33], "N40": [0.99, 3.45, 0.55], "O41": [4.41, 1.54, 3.95], "O42": [8.0, 5.79, 4.16], "O43": [3.06, 1.56, 1.74], "O44": [8.05, 7.36, 7.91], "O45": [10.43, 0.84, 11.08], "O46": [8.97, 2.98, 0.71], "O47": [1.92, 6.05, 10.22], "O48": [5.91, 6.26, 6.28], "O49": [10.16, 6.56, 9.58], "O50": [6.83, 10.48, 4.31], "O51": [2.95, 5.06, 0.72], "O52": [0.26, 1.72, 2.59], "O53": [1.83, -0.13, 8.32], "O54": [3.73, 4.13, 5.65], "O55": [3.91, 1.2, 8.81], "O56": [4.19, 7.27, 2.45], "O57": [6.6, 0.81, 1.16], "O58": [8.64, 1.17, 3.49], "O59": [5.48, 5.11, 3.51], "O60": [5.2, 10.19, 2.43], "O61": [0.64, 0.15, 5.17], "O62": [4.99, 0.52, 6.43], "O63": [2.11, 8.69, 3.16], "O64": [3.95, 9.69, 7.68], "O65": [9.67, 3.47, 4.57], "O66": [7.55, 3.47, 2.97], "O67": [4.72, 9.78, 11.01], "O68": [9.97, 7.06, 2.67], "O69": [0.77, 10.41, 1.72], "O70": [10.16, 0.51, 8.09], "O71": [6.14, -0.03, 8.81], "O72": [5.58, 7.3, 8.75], "O73": [7.81, 8.03, 4.84], "O74": [7.32, 2.53, 5.41], "O75": [7.0, 8.71, 1.55], "O76": [5.14, 3.16, 1.84], "O77": [10.6, 3.35, 6.96], "O78": [6.58, 9.43, 6.66], "O79": [10.43, 9.32, 10.37], "O80": [1.26, 4.31, 5.27], "O81": [3.6, 2.69, 10.92], "O82": [8.03, 4.54, 6.93], "O83": [9.02, 9.62, 2.91], "O84": [6.49, 1.7, 10.66], "O85": [7.12, 8.82, 10.09], "O86": [5.87, 3.34, 7.69], "O87": [8.47, -0.17, 9.84], "O88": [0.91, 5.44, 2.44], "O89": [8.6, 10.68, 0.28], "O90": [8.11, 2.01, 7.83], "Si91": [10.18, 3.81, 0.02], "Si92": [-0.07, 6.49, 1.67], "Si93": [9.51, 10.56, 10.77], "Si94": [2.67, 4.69, 4.55], "Si95": [1.86, 4.35, 1.74], "Si96": [8.36, 2.63, 4.15], "Si97": [4.78, 0.11, 7.95], "Si98": [7.03, 5.05, 3.13], "Si99": [3.04, 9.82, 10.88], "Si100": [2.33, 9.36, 8.07], "Si101": [9.25, 5.5, 10.38], "Si102": [1.62, 9.0, 1.64], "Si103": [3.32, 7.76, 3.81], "Si104": [7.16, 7.45, 9.27], "Si105": [10.62, 4.28, 5.64], "Si106": [7.31, 3.11, 6.94], "Si107": [6.72, 6.01, -0.08], "Si108": [2.34, 1.04, 9.47], "Si109": [3.94, 2.45, 2.72], "Al110": [7.62, 9.53, 5.4]}}, "gap_in_hse06_ev": 4.31, "gap_in_r2scan_ev": 3.32, "levels": [{"charges": "0/−1", "above_valence_edge_in_hse06_ev": 1.03, "below_conduction_edge_in_hse06_ev": 3.28, "above_valence_edge_in_r2scan_ev": 0.42, "notes_on_hse06": ["Here a carrier lies mainly on the film's atoms beyond the defect's first neighbours at charge 0, in a trap that the film has anyway or that the defect made."]}], "states_in_hse06": [{"charge": "0", "unpaired_electrons": 1, "carriers": "some trapped elsewhere in the film", "lowest_of_the_charges_tried_at_fermi_levels": "below 1.03 eV", "formation_energy_in_r2scan_ev": 1.31, "bonds_of_the_added_Al": "O at 1.71, O at 1.75, N at 1.77, O at 1.78 Å", "atoms_with_most_spin": [{"atom": "N26", "spin": 0.83, "from_the_added_atom_angstrom": 7.8, "bonds": "Si at 1.73, Si at 1.77, Hf at 2.47 Å"}], "unpaired_electrons_tried_in_either_method": [1], "starts": {"HSE06": 3, "r²SCAN": 9}, "largest_force_ev_per_angstrom": 0.013, "relaxed_positions_of_atoms_that_moved_over_0.15_angstrom": {"Hf5": [0.16, 10.59, 6.74], "Hf9": [1.19, 1.32, 1.11], "Hf15": [10.5, 0.05, 3.44], "N32": [9.12, 10.19, 6.13], "O50": [6.76, 10.61, 4.26], "O51": [3.01, 4.94, 0.63], "O52": [0.24, 1.71, 2.75], "O53": [1.91, -0.05, 8.51], "O80": [1.21, 4.2, 5.08], "O81": [3.47, 2.44, 10.67], "Si108": [2.53, 1.27, 9.56]}}, {"charge": "−1", "unpaired_electrons": 0, "lowest_of_the_charges_tried_at_fermi_levels": "above 1.03 eV", "formation_energy_in_r2scan_ev": 1.73, "correction_included_in_hse06_ev": 0.16, "bonds_of_the_added_Al": "O at 1.71, O at 1.75, N at 1.76, O at 1.78 Å", "unpaired_electrons_tried_in_either_method": [0], "starts": {"HSE06": 1, "r²SCAN": 7}, "largest_force_ev_per_angstrom": 0.03, "relaxed_positions_of_atoms_that_moved_over_0.15_angstrom": {"O50": [6.74, 10.66, 4.26]}}]}